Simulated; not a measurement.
{"formula": "YPt2Al", "space_group": "Pnma", "property": "optical response and colour of a metal", "method": {"name": "r²SCAN", "program": "dft", "known_error": "In our tests on 21 metals, its reflectance near 633 nm missed the measured one by 4 percentage points in the median, but by 19 to 28 in copper, TiN and AuAl₂, and in an earlier test by 38 in VN."}, "notes": ["The spectrum is that of independent particles, without local fields or spin–orbit coupling. The free electrons' damping isn't calculated, but taken as 0.1 eV. The transitions between bands are smeared by 0.1 eV, and their lifetimes, which would smooth peaks and dips, are left out.", "A reflectance is a flat surface's at normal incidence, and the colour is that of its mirror reflection in daylight. They and ε are means over polarisations. The film is free-standing and has that mean ε, and the sunlight is AM1.5G. The sphere is far smaller than the wavelength, and a value for a range is a mean over photon energy.", "The lowest plasmon is taken as the first energy at which ε₁ rises through zero with an ε₂ under 2, or under 5 if that zero is sharp. The strongest peak of energy loss can lie far higher. Over 8 eV ε₁ often grazes zero, so the plasmon can be many eV wide, and another zero could have counted. Its energy hasn't been tested against measurement."], "caution": "The crystal's structure or ground state is in some doubt; see the notes after the results.", "values": {"unscreened_plasma_energy_of_free_electrons_eV": 3.54, "least_unscreened_plasma_energy_over_polarisations_eV": 2.96, "polarisation_of_plasmon_and_onset": "along b", "lowest_plasmon_eV": 14.13, "interband_onset_eV": null, "reflectance_percent": {"450 nm": 52, "550 nm": 54, "633 nm": 54, "650 nm": 53}, "permittivity_at_633_nm": {"ε1": 2.5, "ε2": 25}, "interband_ε2": {"0.5 eV": 56, "0.75 eV": 36, "1 eV": 29, "1.25 eV": 21, "1.5 eV": 18, "2 eV": 25, "3 eV": 13, "5 eV": 6.2}, "colour_CIELAB": {"L*": 78, "a*": 1, "b*": 2, "C*": 2}, "sunlight_absorbed_by_an_opaque_piece_percent": 44, "daylight_through_a_10_nm_film_percent": 23, "width_of_hyperbolic_range_eV": 0.0, "absorption_of_a_small_sphere_in_water_um2_per_um3": {"400 to 700 nm": 15, "700 to 1350 nm": 6.1}, "mean_interband_ε2_from_800_to_2500_nm": 30}, "structure": {"cell": {"a": 7.252, "b": 7.034, "c": 5.704}, "sites": [["Y", "4c", 0.0256, 0.25, 0.1486], ["Pt", "8d", 0.1843, 0.0513, 0.5865], ["Al", "4c", 0.3847, 0.25, 0.8553]], "relaxed_in": "r²SCAN", "starting_structure": "a calculated one from the Alexandria database"}, "ground_state": {"method": "r²SCAN", "program": "dft", "energy_above_hull_meV_per_atom": 40, "magnetic_order": "none"}, "notes_on_the_results": {"notes": ["The free electrons' plasma energy is 3.54 eV (3.0 along a, 4.2 along b and 3.3 along c). The plasmon is given for light polarised along b, where the crystal conducts best. That polarisation's ε₁ first rises through zero at 1.70 eV, but with an ε₂ of 14 that is too damped to count as a plasmon. The lowest zero that is sharp, or has little loss, is the plasmon at 14.13 eV.", "Up to 8 eV, the mean ε₂ of the transitions between bands has a local peak of 25 at 2.0 eV. For light polarised along b, the ε₂ of the transitions between bands is already over 1 at 0.3 eV, the lowest energy that is looked at, so no onset is given. A clear window, in which it stays under 1 just above the plasmon, is looked for only where the plasmon lies under 5 eV.", "At 633 nm, by axis, ε is 6.0 + 23i along a, 2.4 + 15i along b and −1.1 + 39i along c. Depending on the polarisation, it reflects 52% along a, 46% along b and 64% along c, a contrast of 18 points.", "The absorption of a small sphere of it in water has no strong, clear peak between 0.5 and 5 eV, but rises to 69 μm² per μm³ by 5 eV. The sphere's plasmon needs ε₁ near −3.5 and a small ε₂.", "From 5.39 eV to 6.98 eV, ε₁ is negative for one polarisation and positive for another, and that is the widest of several such stretches. But to count as hyperbolic it has to be larger in size than ε₂ in both, and no such range is 0.05 eV wide. Within that stretch it comes nearest at 6.84 eV, where ε is −1.1 + 5.2i along a, −1.6 + 6.4i along b and 0.73 + 5.5i along c.", "The remaining notes are on the crystal's structure and ground state.", "Another structure of this formula, one built by analogy with a form of YPd₂Al, in space group P6_3/mmc, lies 21 meV per atom below the crystal."]}, "run_times": {"this_property": ["r²SCAN single point with independent-particle optics (16 atoms, 192 k-points, 48-point k-mesh for the optics, 247 bands, k·p interpolation between the k-points): 4.4 min on 4 vCPUs (Intel Xeon)."]}}